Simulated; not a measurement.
{"formula": "Ca3EuN2I2", "space_group": "Pm", "property": "refractive index and optical absorption", "method": {"name": "r²SCAN by independent particles, moved to HSE06's gap, without excitons, local fields, phonons or spin–orbit coupling", "program": "dft", "known_error": "In our test on PbTe, whose gap spin–orbit coupling nearly closes, this method falsely made it a solar cell of 28% efficiency."}, "notes": ["Spin–orbit coupling, which is left out, may change the gap and this spectrum.", "The onsets share the error of HSE06's gap. In our tests on three rock-salt chalcogenides of divalent europium, HSE06's gap was 1 to 1.5 eV narrower than the measured one, and we have no test on its other compounds.", "Coordinates of k are in the reciprocal axes of the conventional cell.", "The remaining notes are on the crystal's structure and ground state.", "r²SCAN can make the volume of a compound of divalent Eu 5% too small.", "r²SCAN puts europium's filled 4f states too high, so the real gap may be much wider than r²SCAN's.", "The ground state's two gaps alone don't show whether spin–orbit coupling has inverted the bands.", "With spin–orbit coupling a gap in r²SCAN is usually too narrow, unless the bands are inverted, so it needn't be nearer the real one than the gap without.", "r²SCAN can choose the wrong magnetic order, or give one to a crystal that really has none."], "caution": "Some of these results are doubtful; see the notes after them.", "structure": {"cell": {"a": 6.635, "b": 3.825, "c": 7.696, "beta": 106.78}, "sites": [["Ca", "1a", 0, 0, 0], ["Ca", "1a", 0.4408, 0, 0.3295], ["Ca", "1b", 0.4969, 0.5, 0.0026], ["Eu", "1b", 0.9443, 0.5, 0.3365], ["N", "1a", 0.7185, 0, 0.1669], ["N", "1b", 0.2214, 0.5, 0.1659], ["I", "1a", 0.2257, 0, 0.6774], ["I", "1b", 0.7186, 0.5, 0.6711]], "relaxed_in": "r²SCAN", "starting_structure": "a calculated one, made by putting other elements into a structure from the Materials Project or the Crystallography Open Database and relaxing it with the learned potential PET-OMat"}, "values": {"refractive_index_at_long_wavelengths": 2.33, "electronic_permittivity": 5.41, "refractive_index_at_589_nm": 2.57, "refractive_index_at_589_nm_by_polarisation": {"at 15° from a": 2.49, "at 31° from c": 2.57, "along b": 2.65}, "birefringence_at_long_wavelengths": 0.057, "birefringence_at_589_nm": 0.153, "abbe_number": null, "onset_of_direct_absorption_at_1_per_μm_eV": 1.72, "onset_above_band_gap_eV": 0.04, "onset_of_direct_absorption_at_10_per_μm_eV": 2.12, "direct_absorption_at_589_nm_per_μm": 9.8, "efficiency_of_an_ideal_solar_cell_0.5_μm_thick_by_direct_absorption_percent": 27.7}, "ground_state": {"method": "r²SCAN", "program": "dft", "energy_above_hull_meV_per_atom": 12, "magnetic_order": "ferromagnetic"}, "notes_on_the_results": {"notes": ["Spin–orbit coupling takes much of r²SCAN's gap, so this spectrum, which lacks it, may be far from the real one.", "Every transition is moved up by 1.39 eV, which makes the least direct gap 1.70 eV, as in HSE06. The band gap in HSE06 is 1.68 eV, and without phonons nothing is absorbed between the two.", "The transition across r²SCAN's least direct gap, at the zone-boundary point k = (0.5, 0.5, −0.5), is weak: its Kane energy 2|p|²/m is 0.04 eV, as a mean over polarisations. That is summed over the 2 transitions within about 0.03 eV of the lowest. The first transition at that point whose mean Kane energy is 1 eV or more lies 2.36 eV higher.", "Some polarisation reaches 1 per μm at 1.70 eV, and at 1.80 eV all of them do, a spread of 0.09 eV. The first polarisation lies along b and the last nearly perpendicular to the ab plane, 90° apart.", "Up to 9 eV, the mean ε₂, smoothed by 0.1 eV, has peaks of 2.7 at 2.3 eV and 5.8 at 5.4 eV.", "Light of 589 nm lies above the direct gap, so the index there is the real part of a complex one, which we haven't tested and which can change fast with the wavelength. The mean index doesn't rise from 656 nm to 486, where it is 2.69 and 2.00, so it has no Abbe number.", "Sunlight (AM1.5G) offers 23.1 mA/cm² above the band gap of 1.68 eV, of which a film 500 nm thick on a mirror, with no reflection at its front, absorbs 21.8. With only the radiative loss of a perfect absorber with that gap, a film's efficiency would be 27.7%. That is as uncertain as the absorption near the edge.", "The shift exceeds the gap that it corrects, so the strength of the absorption near the edge is uncertain. Where that absorption is strong, the index is uncertain too, even at long wavelengths. In a magnet one shift for all transitions is crude, and those within an ion's own shell, which colour many such crystals, are missing. If p, d or f levels of I form a band edge, spin–orbit coupling mixes them, which can brighten a weak or forbidden transition, though not one that parity forbids, and can shrink the spread between polarisations. r²SCAN misplaces the f levels of Eu, so the transitions from or to them are unreliable.", "The remaining notes are on the crystal's structure and ground state.", "Another structure of this formula, one from OQMD in space group P3m1, lies 7 meV per atom below the crystal."]}, "run_times": {"this_property": ["HSE06 single point with band energies (8 atoms, 48 k-points, bands at 4 k-points, spin-polarised): 44 s on 16 vCPUs (Intel Xeon).", "r²SCAN single point with independent-particle optics (8 atoms, 240 k-points, 120-point k-mesh for the optics, 112 bands, k·p interpolation between the k-points, spin-polarised): 30 s on 16 vCPUs (AMD EPYC).", "r²SCAN single point with independent-particle optics (8 atoms, 240 k-points, 1 k-point for the optics, 38 empty bands, spin-polarised): 65 s on 16 vCPUs (Intel Xeon).", "Together these used 37 vCPU-minutes."]}}